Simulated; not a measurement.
{"formula": "Y2Ti2O7", "space_group": "C2/m", "property": "Seebeck coefficient against doping and temperature", "of": {"carriers": "electrons"}, "method": {"name": "Boltzmann equation at a constant relaxation time, on r²SCAN's bands with spin–orbit coupling", "program": "The DFT code and BoltzTraP2 26.3.1", "known_error": "In our only tests with gaps over 1 eV in r²SCAN, on three oxides and TiCoSb, whose gaps reach 2.2 eV, it fell short of all 14 measured coefficients, typically by a third."}, "notes": ["BoltzTraP2 interpolated the bands from 173 k-points that symmetry leaves distinct, and misses further points near the edges by about 2 meV.", "Each mass is that of one parabolic band with as many electrons and the same conductivity or Seebeck coefficient.", "The values without an axis are for grains of all orientations side by side. In so low a symmetry the axes are the conductivity's principal ones, which are found anew at each doping and temperature.", "While one sign of carrier conducts, the coefficient depends on how the relaxation time changes with energy, and not on its length. The second set of values has scattering in proportion to the density of states, which in doped crystals missed measurements by more, nearly always falling short, and sometimes had the wrong sign.", "Doping only moves the Fermi level in the static crystal's bands, which is crude at 10²¹ per cm³. Phonon drag and polarons are left out, and whether the crystal can be so doped or so heated isn't calculated.", "The remaining notes are on the crystal's structure and ground state.", "In a wide-gap oxide of Ti, V, Nb, Ta, Mo or W, the gap in r²SCAN is typically 0 to 15% below the measured edge of absorption, by our tests."], "caution": "Some of these results are doubtful; see the notes after them.", "structure": {"cell": {"a": 6.768, "b": 9.361, "c": 5.218, "beta": 101.17}, "sites": [["Y", "4g", 0, 0.3098, 0], ["Ti", "4i", 0.2449, 0, 0.4027], ["O", "2c", 0, 0, 0.5], ["O", "4i", 0.4219, 0, 0.7226], ["O", "8j", 0.2337, 0.1626, 0.2082]], "relaxed_in": "r²SCAN", "starting_structure": "a calculated one from the Alexandria database"}, "values": {"net_doping_per_cm3": [1e+18, 1e+19, 1e+20, 1e+21], "seebeck_coefficient_microvolt_per_K": {"300 K": [-814, -616, -417, -222], "600 K": [-864, -666, -467, -268], "900 K": [-879, -681, -482, -282]}, "seebeck_coefficient_with_scattering_by_density_of_states_microvolt_per_K": {"300 K": [-763, -565, -367, -180], "600 K": [-866, -668, -470, -276], "900 K": [-915, -717, -519, -323]}, "seebeck_coefficient_by_axis_microvolt_per_K": {"best conducting": {"300 K": [-811, -613, -415, -220], "600 K": [-866, -668, -469, -271], "900 K": [-880, -682, -483, -283]}, "second": {"300 K": [-813, -614, -416, -221], "600 K": [-863, -664, -466, -267], "900 K": [-878, -680, -481, -281]}, "third": {"300 K": [-821, -623, -424, -226], "600 K": [-859, -661, -462, -263], "900 K": [-877, -679, -480, -280]}}, "conductivity_over_relaxation_time_1e18_per_ohm_m_s": {"300 K": [0.0029, 0.029, 0.28, 2.6], "600 K": [0.0017, 0.017, 0.17, 1.6], "900 K": [0.0013, 0.013, 0.13, 1.2]}, "conductivity_over_relaxation_time_by_axis_1e18_per_ohm_m_s": {"best conducting": {"300 K": [0.0046, 0.046, 0.46, 4.2], "600 K": [0.0028, 0.028, 0.27, 2.6], "900 K": [0.0021, 0.021, 0.21, 2.0]}, "second": {"300 K": [0.0021, 0.021, 0.21, 1.9], "600 K": [0.0012, 0.012, 0.12, 1.2], "900 K": [0.00091, 0.0091, 0.091, 0.88]}, "third": {"300 K": [0.0019, 0.019, 0.19, 1.7], "600 K": [0.0011, 0.011, 0.11, 1.0], "900 K": [0.0008, 0.008, 0.08, 0.77]}}, "fermi_level_above_the_conduction_band_bottom_eV": {"300 K": [-0.19, -0.13, -0.07, -0.01], "600 K": [-0.44, -0.32, -0.2, -0.08], "900 K": [-0.7, -0.52, -0.34, -0.16]}, "conductivity_mass_in_electron_masses": {"300 K": [9.8, 9.8, 9.9, 11], "600 K": [17, 17, 17, 17], "900 K": [22, 22, 22, 23]}, "seebeck_mass_in_electron_masses": {"300 K": [12, 12, 12, 12], "600 K": [8.8, 8.8, 8.8, 8.5], "900 K": [6.6, 6.6, 6.6, 6.3]}, "highest_power_factor_over_relaxation_time_1e10_W_per_m_K2_s": {"300 K": 13, "600 K": 12, "900 K": 9.6}, "doping_at_that_power_factor_per_cm3": {"300 K": 1e+21, "600 K": 1e+21, "900 K": 1e+21}, "seebeck_coefficient_at_that_power_factor_microvolt_per_K": {"300 K": -222, "600 K": -268, "900 K": -282}, "gap_of_these_bands_eV": 4.39}, "ground_state": {"method": "r²SCAN", "program": "dft", "energy_above_hull_meV_per_atom": 43, "magnetic_order": "none"}, "notes_on_the_results": {"notes": ["The electrons are so heavy that they may hop rather than move in bands, which the calculation assumes.", "The bands have a gap of 4.39 eV, against a gap of 4.39 eV without spin–orbit coupling.", "Within 0.3 eV of their bottom, the conduction bands have minima at the zone-boundary point k = (0.5, 0.5, 0) (one valley), at the zone-boundary point k = (0, 1, 0.5) (one valley, 0.01 eV higher), at Γ (one valley, 0.01 eV higher), at the zone-boundary point k = (0.5, 0.5, −0.5) (one valley, 0.02 eV higher) and further off at other points. Here k is in the reciprocal axes of the conventional cell. Valleys with a barrier of under 15 meV between them count as one.", "The highest power factor is sought among the dopings of 10¹⁷ to 10²¹ per cm³ that give the coefficient the carriers' own sign, and leave the Fermi level within 0.5 eV of the gap. At 300, 600 and 900 K it is still rising at one of those limits.", "The remaining notes are on the crystal's structure and ground state.", "The crystal lies 43 meV per atom above another structure of this formula, one built by analogy with a form of Nd₂Ti₂O₇, in space group P2_1.", "Another structure of this formula, a measured one (COD 4030878) in space group Fd-3m, lies 34 meV per atom below the crystal."]}, "run_times": {"this_property": ["r²SCAN+SOC single point with band energies, 2 runs (11 atoms, 64 k-points): 14 s (bands at 77 k-points) and 21 s (bands at 136 k-points) on 16 vCPUs (AMD EPYC).", "BoltzTraP2, band interpolation and Boltzmann transport (11 atoms, 13 bands, 173 irreducible k-points): 7 s on 4 vCPUs (Intel Xeon).", "BoltzTraP2, band interpolation and search for valleys (11 atoms, 13 bands, 173 irreducible k-points): 3 s on 4 vCPUs (Intel Xeon).", "Together these used 10 vCPU-minutes."]}}